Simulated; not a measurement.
{"formula": "V2FePt9", "space_group": "P4/mmm", "property": "plasma frequency and Fermi velocity", "method": {"name": "r²SCAN", "program": "The DFT code and BoltzTraP2 26.3.1", "known_error": "In our tests on 28 metals, its plasma frequencies missed the measured ones by 13% in the median and were mostly too high, most of all in the magnets Fe and FeSn, at 1.7 and 2.6 times the measured."}, "notes": ["BoltzTraP2 interpolated the bands from 2686 irreducible k-points. The sums over the Fermi surface are at 300 K, without spin–orbit coupling. The plasma frequency is Drude's, unscreened. All electrons are taken to have one mean free path λ, which isn't calculated. Correlations that make electrons heavier are left out.", "These are the figures of the magnetic order that is given, and can change much with that order.", "The remaining notes are on the crystal's structure and ground state.", "r²SCAN can give a metal moments that are too large, or that the real one lacks, and can choose the wrong order."], "caution": "The crystal's structure or ground state is in some doubt; see the notes after the results.", "values": {"plasma_frequency_eV": 3.48, "rms_fermi_velocity_1e5_m_per_s": 3.26, "resistivity_times_mean_free_path_1e-16_ohm_m2": 14.9, "lowest_plasma_frequency_eV": 2.07, "highest_plasma_frequency_eV": 4.01, "resistivity_times_mean_free_path_along_best_axis_1e-16_ohm_m2": 11.4, "resistivity_times_mean_free_path_along_worst_axis_1e-16_ohm_m2": 38.1}, "structure": {"cell": {"a": 3.885, "c": 11.734}, "sites": [["V", "2g", 0, 0, 0.3297], ["Fe", "1a", 0, 0, 0], ["Pt", "1c", 0.5, 0.5, 0], ["Pt", "2e", 0, 0.5, 0.5], ["Pt", "2h", 0.5, 0.5, 0.3341], ["Pt", "4i", 0, 0.5, 0.1678]], "relaxed_in": "r²SCAN", "starting_structure": "a calculated one from the Alexandria database"}, "ground_state": {"method": "r²SCAN", "program": "dft", "energy_above_hull_meV_per_atom": 0, "magnetic_order": "antiferromagnetic", "kind_of_order_is_decided_in_this_method": false}, "notes_on_the_results": {"notes": ["The plasma frequency is 4.01 eV in the ab plane and 2.07 along c, with a root mean square of 3.48. On their own k-mesh, these sums have 0.65 states per eV and atom at the Fermi level.", "The resistivity times λ is 11.4 × 10⁻¹⁶ Ω m² in the ab plane and 38.1 along c, with a harmonic mean of 14.9.", "The remaining notes are on the crystal's structure and ground state.", "The magnetic order is undecided, since the lowest states are too close to rank with confidence."]}, "run_times": {"this_property": ["r²SCAN single point with band energies, 32 runs (24 atoms, 324 k-points, spin-polarised): from 48 s (bands at 36 k-points) to 2.4 min (bands at 223 k-points) on 16 vCPUs (AMD EPYC), summing to 61 min.", "BoltzTraP2, band interpolation and Boltzmann transport, 6 runs (24 atoms, 48 bands): from 6 s (36 irreducible k-points) to 94 s (2,686 irreducible k-points) on 4 vCPUs (AMD EPYC), summing to 2.5 min.", "Together these used 16 vCPU-hours."]}}